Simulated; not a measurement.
{"formula": "Na3Tl3SnO8", "space_group": "R-3m", "property": "relaxed structure and formation energy", "method": {"name": "r²SCAN", "program": "our DFT code", "known_error": "On oxides and halides in our tests, it missed measured formation enthalpies by 0.07 eV per atom and volumes by 1% on average. Its competing phases and elements may have used any of our builds. Put on one zero, their energies agreed within 0.13 meV per atom in nine of ten, but about one magnetic run in fifty ended in another state."}, "notes": ["A learned potential took the relaxation's first steps, and DFT finished it. No distortion of lower symmetry was looked for, except any that an order of spins or orbitals brings, so the crystal may be unstable against one.", "The values with spin–orbit coupling rest on a further run, with no atom moved. All the others leave it out. In our tests on six compounds, our DFT code and VASP differed by 0.01 eV per atom on average in the coupling's effect on the formation energy.", "The hull is built from a list of measured and predicted phases of these elements, in the same method. Most of those were relaxed by a learned potential and then loosely by DFT, which in a few left the potential's cell as it was.", "Without spin–orbit coupling, which lowers free atoms of Tl, Pb, Bi and Po, the cohesive energy is too high.", "A label such as O1 counts that element's sites, in the structure's order.", "The formation energy is relative to bcc Na, hcp Tl, grey Sn and O₂ molecules.", "Our list of phases has no other structure of this formula, so none was compared.", "The gap of an oxide of Zn, Cd, In or tetravalent Sn in r²SCAN is often half the real one."], "structure": {"cell": {"a": 6.65, "c": 16.575}, "sites": [["Na", "9d", 0.5, 0, 0.5], ["Tl", "9e", 0.5, 0, 0], ["Sn", "3a", 0, 0, 0], ["O", "6c", 0, 0, 0.2598], ["O", "18h", 0.1517, 0.8483, 0.0694]], "relaxed_in": "r²SCAN", "before_relaxation": {"source": "a calculated one from the Alexandria database", "space_group": "R-3m", "cell": {"a": 6.739, "c": 16.922}, "sites": [["Na", "9d", 0.5, 0, 0.5], ["Tl", "9e", 0.5, 0, 0], ["Sn", "3a", 0, 0, 0], ["O", "6c", 0, 0, 0.2601], ["O", "18h", 0.1517, 0.8483, 0.0693]]}}, "values": {"formation_energy_eV_per_atom": -1.332, "energy_above_hull_meV_per_atom": 22, "cohesive_energy_eV_per_atom": 3.7, "band_gap_eV": 1.31, "gap_is_direct": true, "least_direct_gap_eV": 1.31, "density_g_per_cm3": 7.29, "volume_Å3_per_atom": 14.11, "magnetic_order": "none", "formation_energy_with_spin_orbit_eV_per_atom": -1.311, "band_gap_with_spin_orbit_eV": 1.3, "least_direct_gap_with_spin_orbit_eV": 1.3, "dimensions_of_bonding": 3, "is_polar": false, "nearest_neighbours_Å": {"Sn–O": 2.09, "Tl–O": 2.27, "Na–O": 2.45}, "neighbours": {"Na": "6 O (4 at 2.45 and 2 at 2.46 Å) [NaO₆ octahedron, angles 76 to 104°]", "Tl": "6 O (2 at 2.27 and 4 at 2.32 Å) [TlO₆ octahedron, angles 77 to 103°]", "Sn": "6 O at 2.09 Å [SnO₆ octahedron]", "O1": "3 Tl at 2.27 Å and 3 Na at 2.46 Å", "O2": "1 Sn at 2.09 Å, 2 Tl at 2.32 Å and 2 Na at 2.45 Å"}, "shortest_distances_of_other_pairs_Å": {"Na–Na": 3.33, "Tl–Tl": 3.33, "Tl–Sn": 3.33, "Na–Tl": 3.36, "Na–Sn": 3.36}, "lowest_mixture_of_other_formulas": [{"formula": "Na2SnO3", "space_group": "C2/m", "share_of_atoms": 0.4, "formation_energy_eV_per_atom": -1.925, "structure_is_from": "the Materials Project"}, {"formula": "Tl2O3", "space_group": "Ia-3", "share_of_atoms": 0.333, "formation_energy_eV_per_atom": -0.783, "structure_is_from": "the Materials Project"}, {"formula": "NaTlO2", "space_group": "R-3m", "share_of_atoms": 0.267, "formation_energy_eV_per_atom": -1.212, "structure_is_from": "the Materials Project"}], "energy_above_that_mixture_meV_per_atom": 22}, "notes_on_the_results": {"notes": ["Through its 6 O, Na shares edges with 4 Na, 4 Tl and 2 Sn, and corners with 6 Tl. Through its 6 O, Tl shares edges with 4 Na, 4 Tl and 2 Sn, and corners with 6 Na. Through its 6 O, Sn shares edges with 6 Na and 6 Tl.", "No moments survive from a start with parallel spins.", "The band gap is direct, at Γ."]}, "run_times": {"relaxation_and_ground_state": ["The learned potential PET-MAD, first guess at the structure, which DFT may not use (15 atoms): 18 s on 4 vCPUs (Intel Xeon).", "Our DFT code, r²SCAN single point, 3 runs (15 atoms): from 10 s (6×6×6 k-mesh) to 20 s (50 k-points, spin-polarised) on 4 vCPUs (Intel Xeon), summing to 41 s.", "Our DFT code, r²SCAN relaxation (15 atoms, 50 k-points, 6 steps): 11 s on 4 vCPUs (Intel Xeon).", "Our DFT code, r²SCAN single point with band energies, 2 runs (15 atoms, 50 k-points): 6 s (bands at 3 k-points) and 26 s (bands at 50 k-points) on 4 vCPUs (Intel Xeon).", "Our DFT code, r²SCAN+SOC single point with band energies (15 atoms, 3×3×3 k-mesh, bands at 9 k-points): 6 s on 16 vCPUs (Intel Xeon).", "Together these used 8.4 vCPU-minutes."]}}